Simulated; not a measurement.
{"formula": "MgMn2Pd9", "space_group": "P4/mmm", "property": "magnetic moments under pressure", "method": {"name": "r²SCAN, from cells of slightly less and more volume with the shape and atoms relaxed, at 0 K", "program": "dft", "known_error": "In our tests of r²SCAN on three strongly magnetic metals, the net moment's fall with pressure was within 12% of the measured one in two of them, but three times too small in YFe₂, and in 29 crystals whose d ln m/d ln V was 1 or more, another meta-GGA found no magnetic order in half, and typically differed by a factor of two in the rest."}, "notes": ["The remaining notes are on the crystal's structure and ground state.", "r²SCAN can give a metal moments that are too large, or that the real one lacks, and can choose the wrong order."], "structure": {"cell": {"a": 3.908, "c": 11.756}, "sites": [["Mg", "1a", 0, 0, 0], ["Mn", "2g", 0, 0, 0.334], ["Pd", "1c", 0.5, 0.5, 0], ["Pd", "2e", 0, 0.5, 0.5], ["Pd", "2h", 0.5, 0.5, 0.3348], ["Pd", "4i", 0, 0.5, 0.1692]], "relaxed_in": "r²SCAN", "starting_structure": "a calculated one from the Alexandria database"}, "values": {"log_moment_slope_with_log_volume": 0.28, "hydrostatic_bulk_modulus_GPa": 155}, "ground_state": {"method": "r²SCAN", "program": "dft", "energy_above_hull_meV_per_atom": 4, "magnetic_order": "antiferromagnetic"}, "notes_on_the_results": {"notes": ["With 2% less and more volume (steps of 0.02 in ln V), and the shape and atoms relaxed, in the same magnetic order, the pressure changes by +3.25 and −2.93 GPa, which is a bulk modulus of 155 GPa. Each 1% of volume changes a by 0.33% and c by 0.35%.", "The integral of the spin density's size, which is 0.88 μB per atom, changes by −0.57% when squeezed and by +0.53% when stretched, so d ln m/d ln V is 0.28."]}, "run_times": {"this_property": ["r²SCAN relaxation in a fixed cell, 7 runs (24 atoms, 324 k-points, spin-polarised): from 51 s (1 step) to 99 s (3 steps) on 16 vCPUs (AMD EPYC), summing to 8.5 min."]}}